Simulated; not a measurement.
{"pair": "C–Mo", "atomic_numbers": [6, 42], "series": ["Short-range repulsion between C and another atom", "Short-range repulsion between Mo and another atom"], "about": "The energy of two neutral atoms as they're pushed together, over that of the separate atoms in the same method. It sets how an ion scatters and slows in plasma etching, sputtering and implantation. Each value is that of the lowest electronic state found with the nuclei at rest. A real collision can be too fast to stay in that state, and can eject electrons, and in a solid the neighbours change the last few eV.", "method": "All-electron calculations in PySCF, spin-unrestricted, with scalar relativity (spin-free X2C), Gaussian nuclei, density fitting and no spin–orbit coupling. The basis is Dyall's uncontracted all-electron triple-zeta one, to which we added even-tempered diffuse functions, and d and f functions in its gaps. It has no counterpoise correction. Of the functionals, r²SCAN is the main one, and only ωB97M-V has a term for dispersion.", "search": "At each distance r²SCAN searched the spins and the numbers of filled σ, π, δ and φ orbitals, in the like double-zeta basis, with real orbitals and the symmetry C2v. It moved one electron at a time, tried the neighbouring distances' configurations and orbitals, and tried opposite spins on the two atoms. The other methods ranked up to twelve of its configurations within 2 eV of its lowest, in that basis. Its own lowest few and each of theirs were then run in the triple-zeta basis, where each method gives its lowest. They all start from r²SCAN's orbitals, so they can miss a state that it puts higher or lacks, as where Hartree–Fock would part the two spins further, or slide into another of the same symmetry. No solution's stability was tested, so one may be a saddle point, and too high. For each free atom, up to eight within 2 eV were run in every method. A d-block atom was also run from every high-spin filling of its s and d orbitals, and of their hybrids. Under about 100 eV, Hartree–Fock then made a like search of its own for the pair, and gives the lower of its two results. MP2 and CCSD(T) weren't run on that search's states.", "correlated_methods": "CCSD(T) is unrestricted MP2 in the triple-zeta basis, plus the difference between CCSD(T) and MP2 in the double-zeta one, without its highest empty orbitals. For the pair it's the lowest over the configurations that are lowest in r²SCAN, ωB97M-V or MP2. A run with an amplitude over 0.6 has broken down, and isn't counted, for the pair or for an atom. CCSD(T) also needs the same Hartree–Fock determinant in both bases. So under 100 eV it isn't given where a jump in the difference between their MP2 correlation energies suggests otherwise, as at about 0.2% of points. MP2 and CCSD(T) correlate the outer 18 of the 48 electrons, and are given only at distances where a gap still lies between those and the rest. In MP2 tests of four heavy pairs that freeze shallow shells, that raised the repulsion by up to 4% at 20 to 110 eV, and by up to 16% at a few eV.", "formulas": "ZBL, Kr–C and Molière aren't calculations of this pair. They're the general screened Coulomb formulas that simulators of sputtering and implantation use, with the last two on Firsov's screening length, as in SDTrimSP's manual (Mutzke et al., report IPP 2019-02).", "numerical_checks": "A sample of 89 pairs was searched again, about twice as widely. Atoms with open d shells are the hardest to search, and there is one such atom in 39 of those pairs, and two in 14. Of the sample's 1845 distances, the second search was over 0.05 eV lower at 5 (at worst by 0.08 eV, for Mg–La at 2.2 Å, or 4% of its energy of 2.11 eV), and the first at 4 (at worst by 0.12 eV, for Br–Zr at 2 Å, or 7.1% of its energy of -1.67 eV). At 24 test geometries of 12 pairs, a much finer grid, exact integrals on the same density, and dropping fewer nearly dependent functions each moved r²SCAN's repulsion by at most 0.004 eV, and at most 0.7%.", "lab_check": "This sort of pair hasn't been checked against measurements, which we have only for pairs of noble gases. Pairs of noble gases missed our check against 26 curves of 14 pairs, which were fitted to the scattering of fast beams between 1954 and 1974, and mostly come from one review (Leonas, Sov. Phys. Usp. 15, 266 (1973)). At the middles of those curves, from 0.4 to 78 eV, r²SCAN's closest approach is off by a mean 5.4% (the mark was 5%, the signed mean is +3.7% and the worst 13%), CCSD(T)'s by 5.4% and the ZBL formula's by 9.7%. In its changes between pairs, of a mean 0.61 Å, r²SCAN is off by 21% (the mark was a third), with the right sign in 219 of the 222 over 0.1 Å.", "free_atoms_in_r²SCAN": {"C": {"spin": 2, "highest_filled_level_eV": -6.57}, "Mo": {"spin": 6, "highest_filled_level_eV": -4.82}}, "energies_eV": [{"distance_Å": 0.125, "r²SCAN": 11572.5, "LDA": 11563.5, "PBE0": 11570.4, "ωB97M-V": 11572.0, "Hartree–Fock": 11578.0, "MP2": 11573.0, "CCSD(T)": 11574.1, "ZBL": 11813.3, "Kr–C": 11723.4, "Molière": 11226.5}, {"distance_Å": 0.15, "r²SCAN": 8360.4, "LDA": 8351.9, "PBE0": 8358.6, "ωB97M-V": 8359.8, "Hartree–Fock": 8365.7, "MP2": 8360.5, "CCSD(T)": 8361.7, "ZBL": 8562.4, "Kr–C": 8492.0, "Molière": 8146.2}, {"distance_Å": 0.2, "r²SCAN": 4906.2, "LDA": 4897.2, "PBE0": 4904.8, "ωB97M-V": 4906.0, "Hartree–Fock": 4913.5, "MP2": 4907.6, "CCSD(T)": 4908.8, "ZBL": 4943.3, "Kr–C": 4925.9, "Molière": 4759.4}, {"distance_Å": 0.25, "r²SCAN": 3162.2, "LDA": 3153.3, "PBE0": 3161.8, "ωB97M-V": 3162.8, "Hartree–Fock": 3173.8, "MP2": 3166.9, "CCSD(T)": 3168.3, "ZBL": 3098.2, "Kr–C": 3116.1, "Molière": 3057.7}, {"distance_Å": 0.3, "r²SCAN": 2095.1, "LDA": 2087.6, "PBE0": 2094.3, "ωB97M-V": 2094.9, "Hartree–Fock": 2103.3, "MP2": 2097.5, "CCSD(T)": 2098.8, "ZBL": 2051.7, "Kr–C": 2084.8, "Molière": 2095.3}, {"distance_Å": 0.35, "r²SCAN": 1427.2, "LDA": 1420.8, "PBE0": 1426.6, "ωB97M-V": 1426.8, "Hartree–Fock": 1434.0, "MP2": 1428.5, "CCSD(T)": 1429.7, "ZBL": 1415.0, "Kr–C": 1450.9, "Molière": 1503.2}, {"distance_Å": 0.4, "r²SCAN": 1002.1, "LDA": 996.2, "PBE0": 1001.5, "ωB97M-V": 1001.6, "Hartree–Fock": 1008.2, "MP2": 1002.8, "CCSD(T)": 1003.9, "ZBL": 1007.4, "Kr–C": 1040.2, "Molière": 1114.9}, {"distance_Å": 0.45, "r²SCAN": 724.4, "LDA": 718.9, "PBE0": 723.9, "ωB97M-V": 724.0, "Hartree–Fock": 730.1, "MP2": 724.9, "CCSD(T)": 726.0, "ZBL": 735.8, "Kr–C": 763.5, "Molière": 847.5}, {"distance_Å": 0.5, "r²SCAN": 537.2, "LDA": 531.9, "PBE0": 536.6, "ωB97M-V": 536.7, "Hartree–Fock": 542.5, "MP2": 537.6, "CCSD(T)": 538.6, "ZBL": 548.9, "Kr–C": 571.3, "Molière": 656.3}, {"distance_Å": 0.6, "r²SCAN": 309.6, "LDA": 304.7, "PBE0": 308.9, "ωB97M-V": 308.9, "Hartree–Fock": 314.2, "MP2": 309.8, "CCSD(T)": 310.7, "ZBL": 321.3, "Kr–C": 335.1, "Molière": 409.5}, {"distance_Å": 0.7, "r²SCAN": 180.6, "LDA": 176.2, "PBE0": 179.9, "ωB97M-V": 179.8, "Hartree–Fock": 184.6, "MP2": 180.7, "CCSD(T)": 181.4, "ZBL": 198.0, "Kr–C": 206.5, "Molière": 264.8}, {"distance_Å": 0.8, "r²SCAN": 104.4, "LDA": 101.2, "PBE0": 104.0, "ωB97M-V": 104.0, "Hartree–Fock": 107.5, "MP2": 104.7, "CCSD(T)": 105.3, "ZBL": 126.8, "Kr–C": 132.2, "Molière": 175.4}, {"distance_Å": 0.9, "r²SCAN": 58.52, "LDA": 55.71, "PBE0": 58.08, "ωB97M-V": 57.88, "Hartree–Fock": 61.72, "MP2": 59.02, "CCSD(T)": 59.52, "ZBL": 83.62, "Kr–C": 87.17, "Molière": 118.2}, {"distance_Å": 1.0, "r²SCAN": 31.34, "LDA": 28.7, "PBE0": 30.84, "ωB97M-V": 30.53, "Hartree–Fock": 35.11, "MP2": 30.94, "CCSD(T)": 31.64, "ZBL": 56.47, "Kr–C": 58.84, "Molière": 80.72}, {"distance_Å": 1.1, "r²SCAN": 15.51, "LDA": 13.03, "PBE0": 15.03, "ωB97M-V": 14.68, "Hartree–Fock": 19.3, "MP2": 14.96, "CCSD(T)": 15.68, "ZBL": 38.89, "Kr–C": 40.45, "Molière": 55.69}, {"distance_Å": 1.2, "r²SCAN": 6.256, "LDA": 3.888, "PBE0": 5.823, "ωB97M-V": 5.458, "Hartree–Fock": 10.18, "MP2": 5.581, "CCSD(T)": 6.329, "ZBL": 27.25, "Kr–C": 28.22, "Molière": 38.75}, {"distance_Å": 1.3, "r²SCAN": 0.86, "LDA": -1.433, "PBE0": 0.491, "ωB97M-V": 0.139, "Hartree–Fock": 4.986, "MP2": 0.062, "CCSD(T)": 0.857, "ZBL": 19.38, "Kr–C": 19.92, "Molière": 27.15}, {"distance_Å": 1.4, "r²SCAN": -2.202, "LDA": -4.435, "PBE0": -2.492, "ωB97M-V": -2.809, "Hartree–Fock": 2.15, "MP2": -3.097, "CCSD(T)": -2.266, "ZBL": 13.97, "Kr–C": 14.2, "Molière": 19.14}, {"distance_Å": 1.5, "r²SCAN": -3.802, "LDA": -5.976, "PBE0": -4.004, "ωB97M-V": -4.262, "Hartree–Fock": 0.716, "MP2": -4.567, "CCSD(T)": -3.903, "ZBL": 10.2, "Kr–C": 10.2, "Molière": 13.56}], "closest_approach": {"about": "The turning point of a head-on collision with that energy in the centre-of-mass frame, by interpolating each method's energies.", "values": [{"energy_eV": 1, "distance_Å": {"r²SCAN": 1.297, "LDA": 1.247, "PBE0": 1.287, "ωB97M-V": 1.279, "Hartree–Fock": 1.472, "MP2": 1.279, "CCSD(T)": 1.297, "ZBL": 2.366, "Kr–C": 2.245, "Molière": 2.292}, "formulas'_errors_in_%_of_r²SCAN's_distance": {"ZBL": 82.5, "Kr–C": 73.2, "Molière": 76.8}, "of_the_methods_but_Hartree–Fock": {"spread_in_%_of_r²SCAN's_distance": 3.8, "against_ZBL": "all stop the atoms closer together"}}, {"energy_eV": 3, "distance_Å": {"r²SCAN": 1.253, "LDA": 1.213, "PBE0": 1.246, "ωB97M-V": 1.239, "Hartree–Fock": 1.363, "MP2": 1.24, "CCSD(T)": 1.254, "ZBL": 1.927, "Kr–C": 1.885, "Molière": 1.952}, "formulas'_errors_in_%_of_r²SCAN's_distance": {"ZBL": 53.7, "Kr–C": 50.4, "Molière": 55.7}, "of_the_methods_but_Hartree–Fock": {"spread_in_%_of_r²SCAN's_distance": 3.2, "against_ZBL": "all stop the atoms closer together"}}, {"energy_eV": 10, "distance_Å": {"r²SCAN": 1.153, "LDA": 1.128, "PBE0": 1.148, "ωB97M-V": 1.144, "Hartree–Fock": 1.203, "MP2": 1.146, "CCSD(T)": 1.154, "ZBL": 1.506, "Kr–C": 1.506, "Molière": 1.589}, "formulas'_errors_in_%_of_r²SCAN's_distance": {"ZBL": 30.7, "Kr–C": 30.6, "Molière": 37.9}, "of_the_methods_but_Hartree–Fock": {"spread_in_%_of_r²SCAN's_distance": 2.3, "against_ZBL": "all stop the atoms closer together"}}, {"energy_eV": 30, "distance_Å": {"r²SCAN": 1.007, "LDA": 0.994, "PBE0": 1.004, "ωB97M-V": 1.003, "Hartree–Fock": 1.027, "MP2": 1.005, "CCSD(T)": 1.008, "ZBL": 1.173, "Kr–C": 1.183, "Molière": 1.272}, "formulas'_errors_in_%_of_r²SCAN's_distance": {"ZBL": 16.5, "Kr–C": 17.5, "Molière": 26.3}, "of_the_methods_but_Hartree–Fock": {"spread_in_%_of_r²SCAN's_distance": 1.4, "against_ZBL": "all stop the atoms closer together"}}, {"energy_eV": 100, "distance_Å": {"r²SCAN": 0.808, "LDA": 0.802, "PBE0": 0.807, "ωB97M-V": 0.807, "Hartree–Fock": 0.813, "MP2": 0.808, "CCSD(T)": 0.809, "ZBL": 0.856, "Kr–C": 0.866, "Molière": 0.943}, "formulas'_errors_in_%_of_r²SCAN's_distance": {"ZBL": 6.0, "Kr–C": 7.3, "Molière": 16.8}, "of_the_methods_but_Hartree–Fock": {"spread_in_%_of_r²SCAN's_distance": 0.9, "against_ZBL": "all stop the atoms closer together"}}, {"energy_eV": 300, "distance_Å": {"r²SCAN": 0.606, "LDA": 0.603, "PBE0": 0.605, "ωB97M-V": 0.605, "Hartree–Fock": 0.609, "MP2": 0.606, "CCSD(T)": 0.606, "ZBL": 0.614, "Kr–C": 0.622, "Molière": 0.671}, "formulas'_errors_in_%_of_r²SCAN's_distance": {"ZBL": 1.3, "Kr–C": 2.7, "Molière": 10.7}, "of_the_methods_but_Hartree–Fock": {"spread_in_%_of_r²SCAN's_distance": 0.6, "against_ZBL": "all stop the atoms closer together"}}, {"energy_eV": 1000, "distance_Å": {"r²SCAN": 0.4003, "LDA": 0.3994, "PBE0": 0.4002, "ωB97M-V": 0.4002, "Hartree–Fock": 0.4012, "MP2": 0.4004, "CCSD(T)": 0.4006, "ZBL": 0.4011, "Kr–C": 0.4062, "Molière": 0.4194}, "formulas'_errors_in_%_of_r²SCAN's_distance": {"ZBL": 0.2, "Kr–C": 1.5, "Molière": 4.8}, "of_the_methods_but_Hartree–Fock": {"spread_in_%_of_r²SCAN's_distance": 0.3, "against_ZBL": "all stop the atoms closer together"}}, {"energy_eV": 3000, "distance_Å": {"r²SCAN": 0.2562, "LDA": 0.2559, "PBE0": 0.2562, "ωB97M-V": 0.2563, "Hartree–Fock": 0.2567, "MP2": 0.2564, "CCSD(T)": 0.2565, "ZBL": 0.2537, "Kr–C": 0.2545, "Molière": 0.2524}, "formulas'_errors_in_%_of_r²SCAN's_distance": {"ZBL": -1.0, "Kr–C": -0.7, "Molière": -1.5}, "of_the_methods_but_Hartree–Fock": {"spread_in_%_of_r²SCAN's_distance": 0.2, "against_ZBL": "all stop the atoms farther apart"}}]}, "momentum_transfer_cross_section": {"about": "The classical scattering integral of 1 − cos θ over the impact area, at that energy in the centre-of-mass frame, by our own quadrature. A calculated curve counts only where it's positive, so the pair's attraction is left out. The nuclear stopping is the energy that the moving atom loses to one at rest, integrated over the impact area, and so is that area times half its loss in a head-on collision. It's for the elements' mean masses, and leaves out electronic stopping.", "values": [{"energy_eV": 100, "area_Å²": {"r²SCAN": 2.4, "LDA": 2.36, "PBE0": 2.39, "ωB97M-V": 2.39, "MP2": 2.41, "CCSD(T)": 2.41, "ZBL": 2.82, "Kr–C": 2.89, "Molière": 3.41}, "formulas'_errors_in_%_of_r²SCAN's_area": {"ZBL": 17.5, "Kr–C": 20.3, "Molière": 41.9}, "nuclear_stopping": {"C on Mo": {"energy_in_the_laboratory_eV": 113, "eV_Å²": {"r²SCAN": 53.4, "ZBL": 62.7}}, "Mo on C": {"energy_in_the_laboratory_eV": 899, "eV_Å²": {"r²SCAN": 427.0, "ZBL": 501.0}}}}, {"energy_eV": 300, "area_Å²": {"r²SCAN": 1.44, "LDA": 1.43, "PBE0": 1.44, "ωB97M-V": 1.44, "MP2": 1.45, "CCSD(T)": 1.45, "ZBL": 1.51, "Kr–C": 1.55, "Molière": 1.83}, "formulas'_errors_in_%_of_r²SCAN's_area": {"ZBL": 4.4, "Kr–C": 7.2, "Molière": 26.7}, "nuclear_stopping": {"C on Mo": {"energy_in_the_laboratory_eV": 338, "eV_Å²": {"r²SCAN": 96.4, "ZBL": 101.0}}, "Mo on C": {"energy_in_the_laboratory_eV": 2697, "eV_Å²": {"r²SCAN": 770.0, "ZBL": 804.0}}}}, {"energy_eV": 1000, "area_Å²": {"r²SCAN": 0.678, "LDA": 0.674, "PBE0": 0.677, "ωB97M-V": 0.678, "MP2": 0.678, "CCSD(T)": 0.679, "ZBL": 0.68, "Kr–C": 0.699, "Molière": 0.78}, "formulas'_errors_in_%_of_r²SCAN's_area": {"ZBL": 0.3, "Kr–C": 3.2, "Molière": 15.1}, "nuclear_stopping": {"C on Mo": {"energy_in_the_laboratory_eV": 1125, "eV_Å²": {"r²SCAN": 151.0, "ZBL": 151.0}}, "Mo on C": {"energy_in_the_laboratory_eV": 8989, "eV_Å²": {"r²SCAN": 1200.0, "ZBL": 1210.0}}}}, {"energy_eV": 3000, "area_Å²": {"r²SCAN": 0.297, "LDA": 0.296, "PBE0": 0.296, "ωB97M-V": 0.297, "MP2": 0.297, "CCSD(T)": 0.297, "ZBL": 0.292, "Kr–C": 0.297, "Molière": 0.305}, "formulas'_errors_in_%_of_r²SCAN's_area": {"ZBL": -1.6, "Kr–C": 0.1, "Molière": 2.7}, "nuclear_stopping": {"C on Mo": {"energy_in_the_laboratory_eV": 3376, "eV_Å²": {"r²SCAN": 198.0, "ZBL": 195.0}}, "Mo on C": {"energy_in_the_laboratory_eV": 26966, "eV_Å²": {"r²SCAN": 1580.0, "ZBL": 1560.0}}}}]}, "electronic_states": {"about": "In r²SCAN. The screening is the energy as a share of the bare nuclei's repulsion. The spin is the excess of electrons with one spin over those with the other, or 2S. Where S² is well over S(S + 1), the determinant mixes several spin states, and its spin needn't be the true ground state's. Other methods' spins are given where their lowest configuration's differs. A dipole is positive if the second atom's end is. The next configuration's energy is over the lowest's, and is given only where one that was run lies within 1 eV. It has to differ in its numbers of σ, π, δ or φ electrons, or of doubly filled orbitals.", "values": [{"distance_Å": 0.125, "screening": 0.399, "electrons": "20 σ, 20 π, 8 δ", "spin": 0, "S²": 0.0, "highest_filled_level_eV": -5.06, "dipole_D": 2.43, "starts_tried": 4}, {"distance_Å": 0.15, "screening": 0.346, "electrons": "20 σ, 20 π, 8 δ", "spin": 0, "S²": 0.0, "highest_filled_level_eV": -5.09, "dipole_D": 2.38, "starts_tried": 5}, {"distance_Å": 0.2, "screening": 0.27, "electrons": "20 σ, 20 π, 8 δ", "spin": 0, "S²": 0.0, "highest_filled_level_eV": -5.14, "dipole_D": 2.35, "starts_tried": 6}, {"distance_Å": 0.25, "screening": 0.218, "electrons": "20 σ, 20 π, 8 δ", "spin": 0, "S²": 0.0, "highest_filled_level_eV": -4.53, "dipole_D": 0.77, "spin_in_other_methods": {"Hartree–Fock": 2}, "starts_tried": 10}, {"distance_Å": 0.3, "screening": 0.173, "electrons": "20 σ, 20 π, 8 δ", "spin": 0, "S²": 0.0, "highest_filled_level_eV": -3.48, "dipole_D": -0.23, "spin_in_other_methods": {"Hartree–Fock": 2}, "next_configuration_eV": 0.27, "starts_tried": 16}, {"distance_Å": 0.35, "screening": 0.138, "electrons": "20 σ, 20 π, 8 δ", "spin": 0, "S²": 0.0, "highest_filled_level_eV": -3.15, "dipole_D": 0.19, "spin_in_other_methods": {"Hartree–Fock": 2}, "next_configuration_eV": 0.39, "starts_tried": 16}, {"distance_Å": 0.4, "screening": 0.11, "electrons": "20 σ, 20 π, 8 δ", "spin": 0, "S²": 0.0, "highest_filled_level_eV": -2.89, "dipole_D": 0.59, "spin_in_other_methods": {"Hartree–Fock": 2}, "next_configuration_eV": 0.53, "starts_tried": 15}, {"distance_Å": 0.45, "screening": 0.0898, "electrons": "20 σ, 20 π, 8 δ", "spin": 0, "S²": 0.0, "highest_filled_level_eV": -2.65, "dipole_D": 0.93, "spin_in_other_methods": {"Hartree–Fock": 2}, "next_configuration_eV": 0.56, "starts_tried": 15}, {"distance_Å": 0.5, "screening": 0.074, "electrons": "20 σ, 20 π, 8 δ", "spin": 0, "S²": 0.0, "highest_filled_level_eV": -2.45, "dipole_D": 1.24, "spin_in_other_methods": {"Hartree–Fock": 2}, "next_configuration_eV": 0.49, "starts_tried": 15}, {"distance_Å": 0.6, "screening": 0.0512, "electrons": "20 σ, 20 π, 8 δ", "spin": 0, "S²": 0.0, "highest_filled_level_eV": -2.21, "dipole_D": 1.81, "spin_in_other_methods": {"Hartree–Fock": 2}, "next_configuration_eV": 0.19, "starts_tried": 16}, {"distance_Å": 0.7, "screening": 0.0348, "electrons": "21 σ, 20 π, 7 δ", "spin": 2, "S²": 2.0, "highest_filled_level_eV": -3.43, "dipole_D": -0.85, "spin_in_other_methods": {"LDA": 0, "PBE0": 0, "ωB97M-V": 0, "MP2": 0, "CCSD(T)": 0}, "next_configuration_eV": 0.15, "starts_tried": 18}, {"distance_Å": 0.8, "screening": 0.023, "electrons": "21 σ, 20 π, 7 δ", "spin": 2, "S²": 2.0, "highest_filled_level_eV": -2.38, "dipole_D": 1.79, "spin_in_other_methods": {"Hartree–Fock": 4}, "next_configuration_eV": 0.05, "starts_tried": 20}, {"distance_Å": 0.9, "screening": 0.0145, "electrons": "22 σ, 20 π, 6 δ", "spin": 2, "S²": 2.37, "highest_filled_level_eV": -3.16, "dipole_D": 0.62, "spin_in_other_methods": {"Hartree–Fock": 4, "MP2": 4, "CCSD(T)": 4}, "next_configuration_eV": 0.33, "starts_tried": 22}, {"distance_Å": 1.0, "screening": 0.00864, "electrons": "22 σ, 20 π, 6 δ", "spin": 2, "S²": 2.12, "highest_filled_level_eV": -3.57, "dipole_D": 2.15, "next_configuration_eV": 0.83, "starts_tried": 18}, {"distance_Å": 1.1, "screening": 0.0047, "electrons": "22 σ, 20 π, 6 δ", "spin": 2, "S²": 2.07, "highest_filled_level_eV": -3.43, "dipole_D": 2.95, "next_configuration_eV": 0.81, "starts_tried": 18}, {"distance_Å": 1.2, "screening": 0.00207, "electrons": "22 σ, 20 π, 6 δ", "spin": 2, "S²": 2.07, "highest_filled_level_eV": -3.48, "dipole_D": 3.59, "next_configuration_eV": 0.72, "starts_tried": 37}, {"distance_Å": 1.3, "screening": 0.000308, "electrons": "22 σ, 20 π, 6 δ", "spin": 2, "S²": 2.1, "highest_filled_level_eV": -3.64, "dipole_D": 4.16, "next_configuration_eV": 0.7, "starts_tried": 36}, {"distance_Å": 1.4, "screening": -0.00085, "electrons": "22 σ, 20 π, 6 δ", "spin": 2, "S²": 2.15, "highest_filled_level_eV": -3.85, "dipole_D": 4.62, "next_configuration_eV": 0.59, "starts_tried": 35}, {"distance_Å": 1.5, "screening": -0.00157, "electrons": "22 σ, 20 π, 6 δ", "spin": 2, "S²": 2.22, "highest_filled_level_eV": -4.08, "dipole_D": 4.97, "next_configuration_eV": 0.54, "starts_tried": 38}]}, "convergence_with_the_basis": [{"distance_Å": 0.25, "r²SCAN_eV": {"double_zeta": 3171.4, "triple_zeta": 3162.2, "quadruple_zeta": 3161.2}, "triple_over_quadruple_in_%": 0.0}, {"distance_Å": 0.6, "r²SCAN_eV": {"double_zeta": 312.3, "triple_zeta": 309.6, "quadruple_zeta": 309.0}, "triple_over_quadruple_in_%": 0.2}, {"distance_Å": 1.0, "r²SCAN_eV": {"double_zeta": 32.19, "triple_zeta": 31.34, "quadruple_zeta": 31.15}, "triple_over_quadruple_in_%": 0.6}, {"distance_Å": 1.2, "r²SCAN_eV": {"double_zeta": 6.728, "triple_zeta": 6.256, "quadruple_zeta": 6.172}, "triple_over_quadruple_in_%": 1.4}], "against_VASP": {"about": "How close VASP's PAW files can come. These are other runs than those above: r²SCAN without spin and with Fermi smearing of 0.3 eV, for the pair and its atoms, so that both codes treat spin and occupations alike. The values are free energies. VASP had its PBE-made files, a cubic box of 11 Å and the stated cutoff. Its error is against PySCF with all electrons, and includes those of its frozen cores, its overlapping spheres, its cutoff and its box, and that of PySCF's basis. The box's reached 3.5% in tests with Cs, at 3 eV. VASP's error is given as a percentage only where the all-electron repulsion is over 3 eV. A null is a run that didn't converge or finish, as VASP's may not where its spheres overlap far.", "values": [{"distance_Å": 0.7, "all_electrons_eV": 175.5, "VASP_eV": {"C and Mo at 400 eV": 107.4, "C and Mo_pv at 400 eV": 175.7, "C_h_GW and Mo_sv_GW at 900 eV": 168.3}, "error_in_%": {"C and Mo at 400 eV": -38.8, "C and Mo_pv at 400 eV": 0.2, "C_h_GW and Mo_sv_GW at 900 eV": -4.1}}, {"distance_Å": 0.8, "all_electrons_eV": 99.76, "VASP_eV": {"C and Mo at 400 eV": 68.3, "C and Mo_pv at 400 eV": 105.9, "C_h_GW and Mo_sv_GW at 900 eV": 96.15}, "error_in_%": {"C and Mo at 400 eV": -31.5, "C and Mo_pv at 400 eV": 6.1, "C_h_GW and Mo_sv_GW at 900 eV": -3.6}}, {"distance_Å": 0.9, "all_electrons_eV": 54.14, "VASP_eV": {"C and Mo at 400 eV": 41.58, "C and Mo_pv at 400 eV": 60.72, "C_h_GW and Mo_sv_GW at 900 eV": 52.78}, "error_in_%": {"C and Mo at 400 eV": -23.2, "C and Mo_pv at 400 eV": 12.2, "C_h_GW and Mo_sv_GW at 900 eV": -2.5}}, {"distance_Å": 1.0, "all_electrons_eV": 26.86, "VASP_eV": {"C and Mo at 400 eV": 23.48, "C and Mo_pv at 400 eV": 32.42, "C_h_GW and Mo_sv_GW at 900 eV": 26.63}, "error_in_%": {"C and Mo at 400 eV": -12.6, "C and Mo_pv at 400 eV": 20.7, "C_h_GW and Mo_sv_GW at 900 eV": -0.9}}, {"distance_Å": 1.1, "all_electrons_eV": 10.98, "VASP_eV": {"C and Mo at 400 eV": 11.35, "C and Mo_pv at 400 eV": 14.93, "C_h_GW and Mo_sv_GW at 900 eV": 10.96}, "error_in_%": {"C and Mo at 400 eV": 3.4, "C and Mo_pv at 400 eV": 35.9, "C_h_GW and Mo_sv_GW at 900 eV": -0.2}}, {"distance_Å": 1.2, "all_electrons_eV": 1.715, "VASP_eV": {"C and Mo at 400 eV": 3.197, "C and Mo_pv at 400 eV": 4.125, "C_h_GW and Mo_sv_GW at 900 eV": 1.7}}, {"distance_Å": 1.3, "all_electrons_eV": -3.673, "VASP_eV": {"C and Mo at 400 eV": -2.247, "C and Mo_pv at 400 eV": -2.438, "C_h_GW and Mo_sv_GW at 900 eV": -3.696}}, {"distance_Å": 1.4, "all_electrons_eV": -6.707, "VASP_eV": {"C and Mo at 400 eV": -5.701, "C and Mo_pv at 400 eV": -6.187, "C_h_GW and Mo_sv_GW at 900 eV": -6.727}}, {"distance_Å": 1.5, "all_electrons_eV": -8.258, "VASP_eV": {"C and Mo at 400 eV": -7.641, "C and Mo_pv at 400 eV": -8.076, "C_h_GW and Mo_sv_GW at 900 eV": -8.271}}, {"distance_Å": 1.6, "all_electrons_eV": -8.856, "VASP_eV": {"C and Mo at 400 eV": -8.489, "C and Mo_pv at 400 eV": -8.8, "C_h_GW and Mo_sv_GW at 900 eV": -8.862}}, {"distance_Å": 1.8, "all_electrons_eV": -8.47, "VASP_eV": {"C and Mo at 400 eV": -8.325, "C and Mo_pv at 400 eV": -8.452, "C_h_GW and Mo_sv_GW at 900 eV": -8.468}}]}, "run_times": ["a free atom's levels in PySCF, in r²SCAN and then Hartree–Fock, to choose its frozen core, 2 runs (1 atoms): 2 to 10 s each on 16 vCPUs (AMD EPYC).", "all-electron runs of a free atom in PySCF: a search of its configurations in r²SCAN, and then LDA, PBE0, ωB97M-V, Hartree–Fock, MP2 and CCSD(T), 2 runs (1 atoms): 6 to 209 s each on 16 vCPUs (AMD EPYC).", "all-electron runs of the pair at each distance in PySCF: a search of its configurations in r²SCAN, and then LDA, PBE0, ωB97M-V, Hartree–Fock, MP2 and CCSD(T) (2 atoms): 2,018 s on 32 vCPUs (AMD EPYC).", "a search of the pair's configurations, in all-electron Hartree–Fock in PySCF (2 atoms): 333 s on 16 vCPUs (AMD EPYC).", "all-electron runs of a free atom in PySCF, from each high-spin filling of its s and d orbitals: r²SCAN, LDA, PBE0, ωB97M-V, Hartree–Fock, MP2 and CCSD(T) (1 atoms): 227 s on 16 vCPUs (AMD EPYC).", "all-electron r²SCAN single points without spin in PySCF, of the pair and its atoms (2 atoms): 90 s on 16 vCPUs (AMD EPYC)."]}